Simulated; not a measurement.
{"formula": "MgHgO2", "space_group": "C2/c", "property": "electric field gradients and quadrupole couplings", "method": {"name": "r²SCAN", "program": "dft", "known_error": "These runs use's own PAW data, which differ from the ground state's."}, "notes": ["The gradients are for atoms at rest. Vzz is the tensor's principal value of largest size. A coupling is the size of eQVzz/h, for the isotope's tabulated quadrupole moment Q (Stone, IAEA, INDC(NDS)-0833, 2021).", "Spin–orbit coupling is left out, which can move the gradients at and beside Hg. In our tests it moved some heavy elements' by next to nothing, and Bi's in Bi₂Se₃ by over half.", "We haven't compared a gradient at Hg with measurement, so the known error doesn't cover it.", "The remaining notes are on the crystal's structure and ground state.", "The gap in r²SCAN is typically 20 to 30% too narrow, by our tests."], "caution": "Some of these results are doubtful; see the notes after them.", "values": {"sites": {"Mg": {"Vzz_1e21_V_per_m2": -1.27, "asymmetry": 0.97, "isotope": "25Mg", "quadrupole_coupling_size_MHz": 6.09, "highest_NQR_line_MHz": 1.62}, "Hg": {"Vzz_1e21_V_per_m2": -68.7, "asymmetry": 0.05, "Vzz_axis": "towards a neighbouring O", "isotope": "201Hg", "quadrupole_coupling_size_MHz": 643, "highest_NQR_line_MHz": 322}, "O": {"Vzz_1e21_V_per_m2": 12.9, "asymmetry": 0.05, "isotope": "17O", "quadrupole_coupling_size_MHz": 7.98, "highest_NQR_line_MHz": 2.39}}}, "structure": {"cell": {"a": 12.471, "b": 3.141, "c": 5.713, "beta": 111.36}, "sites": [["Mg", "4c", 0.25, 0.25, 0], ["Hg", "4a", 0, 0, 0], ["O", "8f", 0.1598, 0.2361, 0.5985]], "relaxed_in": "r²SCAN", "starting_structure": "a calculated one from the Alexandria database"}, "ground_state": {"method": "r²SCAN", "program": "dft", "energy_above_hull_meV_per_atom": 48, "magnetic_order": "none"}, "notes_on_the_results": {"notes": ["Among the atoms of Hg, Vzz lies along 2 different directions.", "Where the asymmetry is near 1, Vzz's sign and axis say little.", "The remaining notes are on the crystal's structure and ground state.", "The crystal lies 48 meV per atom above another structure of this formula, one built by analogy with a form of CaHgO₂, in space group R-3m."]}, "run_times": {"this_property": ["r²SCAN single point with electric field gradients (8 atoms, 384 k-points): 26 s on 4 vCPUs (Intel Xeon)."]}}